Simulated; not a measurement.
{"formula": "TlNp2Cl7", "space_group": "C2/m", "property": "magnetic ground state among collinear orders", "method": {"name": "r²SCAN+U (U = 1 eV on Np)", "program": "dft", "known_error": "Our tests don't give its error for the magnetic order of a compound of Np or Pu, and it can choose the wrong order, or give one to a crystal that really has none."}, "notes": ["The moments are spins alone, and a site's is that within a sphere whose radius is about 0.4 of its atom's shortest bond.", "The values with spin–orbit coupling rest on a further run, with no atom moved and the spins started along c. All the others leave it out. A small change in an actinide's spin doesn't show that the coupling matters little.", "The moments on neptunium are the spins alone, without the orbital moment, which opposes the spin and is usually as large or larger. The real moments on neptunium, and their order, may be quite different, or they may vanish.", "With spin–orbit coupling a gap in r²SCAN+U is usually too narrow, so it needn't be nearer the real one than the gap without."], "caution": "Some of these results are doubtful; see the notes after them.", "structure": {"cell": {"a": 14.021, "b": 8.784, "c": 5.482, "beta": 99.3}, "sites": [["Tl", "2a", 0, 0, 0], ["Np", "4i", 0.3017, 0, 0.4906], ["Cl", "2d", 0, 0.5, 0.5], ["Cl", "4i", 0.2755, 0, 0.9831], ["Cl", "8j", 0.1362, 0.1922, 0.4218]], "relaxed_in": "r²SCAN+U (U = 1 eV on Np)", "starting_structure": "a calculated one from the Alexandria database"}, "values": {"magnetic_order": "ferromagnetic", "kind_of_order_is_decided_in_this_method": false, "net_moment_μB_per_formula_unit": 8.0, "magnetisation_T": 0.28, "site_moments_μB": {"Np": 3.7}, "with_spin_orbit": {"sizes_of_spin_moments_μB": {"Np": 3.57}, "net_spin_moment_μB_per_formula_unit": 7.76}, "without_it_on_the_same_k_points": {"sizes_of_spin_moments_μB": {"Np": 3.7}, "net_spin_moment_μB_per_formula_unit": 8.0}, "list_of_orders": [{"order": "spins opposed in none of the Np–Np pairs at 4.63 Å, all at 5.48 Å and none at 5.55 Å", "energy_meV_per_magnetic_atom": -0.1}, {"order": "parallel spins", "energy_meV_per_magnetic_atom": 0}, {"order": "spins opposed in half of the Np–Np pairs at 4.63 Å, all at 5.48 Å and none at 5.55 Å", "energy_meV_per_magnetic_atom": 0.1}, {"order": "spins opposed in half of the Np–Np pairs at 4.63 Å, none at 5.48 Å and none at 5.55 Å", "energy_meV_per_magnetic_atom": 0.3}, {"order": "spins opposed in none of the Np–Np pairs at 4.63 Å, all at 5.48 Å and all at 5.55 Å", "energy_meV_per_magnetic_atom": 0.6}]}, "ground_state": {"method": "r²SCAN+U", "program": "dft", "energy_above_hull_meV_per_atom": 73}, "notes_on_the_results": {"notes": ["By their coarse meshes of k-points, the list's energies can be several meV off.", "The lowest orders that were compared lie within 1 meV per magnetic atom of each other, so in this method the crystal would order only below about 10 K, if at all, unless other pairs of spins couple more strongly.", "The magnetic order is undecided, since the lowest states are too close to rank with confidence. One of them has opposed spins and no net moment, and the values are for another. The pairs that Cl bridges at over 140° are Np–Cl–Np at 5.48 Å (165°) and 5.55 Å (180°).", "This is the lowest state found from 12 collinear starts. The list's distances and energies, per Np, are from rougher runs with fewer k-points, on the structure relaxed from parallel spins. With the full k-points, and relaxed only where that promised a gain, the best other state lies within 0.1 meV per Np of it. The gap depends on the order: in r²SCAN+U and on the same k-points, another state, with opposed spins and no net moment, has a gap that is 0.15 eV wider. In the rougher runs, an opposed order at +1.0 meV per Np has a gap in r²SCAN+U that is 0.31 eV wider than parallel spins'. The list leaves out further states, from +0.4 up.", "The electrons with a U may settle in several states, and this is the lowest that a search found in this cell."]}}